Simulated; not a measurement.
{"title": "Electromigration: the electrons' wind on Re as it jumps into a vacancy of Re2Al", "method": "Plane-wave PAW DFT, at 570 eV with a Fermi–Dirac smearing of 0.1 eV and no spin–orbit coupling, in a cell of 108 sites at the cold lattice. r²SCAN relaxed this named jump's ends, from shaken starts, and its path, by a nudged elastic band of five images that also tried three routes to the side, and searched its start and top for lower electronic states. Other routes through the crystal weren't searched here. On a spline through that band, and with no further relaxation, 17 images (half of them by symmetry) gave self-consistent Hamiltonians on 4×4×4 k-points, which the program projected on s, p and d orbitals on 2×2×2. The highest energy is that of a parabola through the top three. The wind is from our own script, and not from that program. It sets each Hamiltonian into the infinite crystal, solves for the scattered waves at the Fermi level (broadened by 0.06 eV) to all orders, fills them as a current would with one relaxation time for all, in both spins, and sums their work on the atom and its yielding neighbours. Between images it interpolates the Hamiltonians by a cubic, and takes more points of that wherever the force peaks. PBEsol and RPBE take the same path, scaled to each one's own volume of the crystal, and start from the same spin state. This is a jump in the bulk, whereas atoms in a thin line mostly move along its boundaries and faces.", "our tests": "From cells of 64 sites to ones of 108 or 125, r²SCAN's K changed by 1 to 11% for the own atoms of Al, Cu and Mo, by 9 µΩ·cm (over half of a value near zero) for Rh's, and by 40% for Ni in NiAl. From about 100 sites to twice as many, it changed by 7% for that jump and by 4% for one of Al in CuAl2. Twice as many images changed it by 2% or less for Mn in Cu and Nb in Al3Nb, by 3 and 12 µΩ·cm (17% and nearly all, of values near zero) for Ir in IrAl and Rh in RhSi, and by 6 to 48% for Co in Cu, Rh, Ir, W and Co2Si, whose electronic state seems to switch on the way. A band of 11 images changed it by at most 5% in five crooked jumps, and twice the broadening raised Mo's by 11%. On unrelaxed jumps in PBEsol, a rough second route through the program's own linear response gave the force at the top within about 15% in Cu and Al and 35% in Mo. The single relaxation time is untested, and matters most where electrons and holes nearly cancel.", "lab check": "This method missed its lab check. Against 14 firmly measured effective charges times resistivities, nearly all in noble or simple metals, the main method had the wrong sign in 1 (sodium, whose cold cell distorted), and erred by a factor of 1.7 on average, with a wrong sign counted as tenfold. Against 14 less certain ones it had the wrong sign in 4, and the factor was 3.3. In transition metals its sign was wrong in 3 of 4. Most measurements include the direct force, and laboratories differ severalfold. We found none for Ru, Mo, Rh, Ir, W or a compound.", "host": {"formula": "Re2Al", "structure": "C11b", "space group": "I4/mmm (139)", "a, b and c in r²SCAN, Å": [2.985, 2.985, 9.565]}, "jump": {"sites": "from the Re site to another", "length, Å": 2.62, "in units of a, b and c": [-0.5, 0.5, -0.16], "its path, in r²SCAN": "With its copies this jump leads only within layers. By itself it then carries matter only that way, so K along the jump needn't be that of the drift."}, "result": {"about": "K is the current's work over the whole jump, divided by the jump's length, the charge e and the current density. It's negative where the atom is pushed along the electrons' flow, towards the anode, and K over the metal's resistivity is the wind's part of this jump's effective charge Z*. The field's direct force isn't in it. An element's measured Z* combines all the jumps that carry it through the crystal, and a solute's also has the flow of vacancies around it.", "the wind's coefficient K, in µΩ·cm, for a current along the jump": {"r²SCAN": -269, "PBEsol": -278, "RPBE": -287}, "K with the Fermi level 0.05 eV lower and higher, in r²SCAN": [-294, -251], "direction": "As calculated, with the current along the jump, the wind pushes it along the electrons' flow in each method, and their range is 6% of their mean. K's real sign may be the opposite, since this method often had the wrong sign against the few, uncertain measurements in transition metals. This record's doubts may reach the sign too.", "K for other currents, over the jump's length in their direction, in r²SCAN": {"along c": 71, "across c": -451}, "the size of its mean force at 10 MA/cm², in r²SCAN, eV/µm": 0.27, "the highest energy over the start, with no current, eV": {"r²SCAN": 2.21, "PBEsol": 2.07, "RPBE": 1.95}, "rates": {"about": "The common logarithm of (kT/h) exp(−E/kT), per second, for this jump once the vacancy is there, with the highest energy as E. The prefactor is assumed, so it may be a power of ten or two off. In our tests, larger cells changed such barriers by up to 7%, or by up to about 2.5 powers of ten at 105 °C.", "105 °C": {"r²SCAN": -16.6, "PBEsol": -14.7, "RPBE": -13.1}, "400 °C": {"r²SCAN": -3.4, "PBEsol": -2.4, "RPBE": -1.5}}}, "along the path, in r²SCAN": {"the atom's progress along the jump at each image, Å": [0.06, 0.2, 0.34, 0.5, 0.66, 0.82, 0.99, 1.15, 1.31, 1.47, 1.63, 1.79, 1.96, 2.12, 2.27, 2.42, 2.55], "energy at each image, eV": [0.0, 0.1, 0.4, 0.85, 1.4, 1.88, 2.14, 2.2, 2.21, 2.2, 2.14, 1.88, 1.4, 0.85, 0.4, 0.1, 0.0], "K in each stretch between images, µΩ·cm": [-166, -150, -207, -429, -644, -352, -158, -98, -98, -159, -352, -640, -429, -209, -150, -169], "its nearest atoms in r²SCAN, Å": {"at the start": ["2 Re at 2.58", "1 Re at 2.63", "1 Al at 2.64", "2 Al at 2.69", "1 Al at 2.70", "2 Re at 2.94", "2 Re at 3.01", "1 Al at 3.05"], "at the top": ["3 Re at 2.53", "1 Re at 2.54", "1 Al at 2.61", "1 Al at 2.62"]}, "its moment at each image, μB": [0.0, 0.0, 0.0, 0.0, 0.0, 0.0, 0.4, 0.5, 0.5, 0.5, 0.4, 0.0, 0.0, 0.0, 0.0, 0.0, 0.0], "the whole defect's resistivity, µΩ·cm per at.%": {"by our script, with Ziman's formula, along the jump": {"at the start": 29.9, "at the middle image": 50.6}, "at the start, as a mean over directions": {"by that formula": 29.7, "by the program's own solver, in r²SCAN": 28.6}}}, "doubts": ["Some of these results are doubtful; see the notes after them."], "series": ["The electrons' wind on the host atoms in conductors for wiring"], "structures, in r²SCAN": {"crystal": {"primitive vectors, Å": [[-2.9847, 0.0, 0.0], [0.0, 2.9847, 0.0], [1.4924, -1.4924, -4.7823]], "atoms, Å": ["Al 0 0 0", "Re -1.4924 1.4924 -1.6189", "Re 0 0 -3.1634"], "supercell, in primitive vectors": [[3, 3, 0], [-3, 3, 0], [4, 1, 2]]}, "the jump's two sites, Å": [[-1.4924, 1.4924, -1.6189], [-2.9847, 2.9847, -3.1634]], "the atom and its nearest at the start, from its first site": ["Re -0.023 0.024 -0.061", "Re -1.492 -1.524 -1.51", "Re 1.524 1.492 -1.512", "Re 1.497 -1.496 -1.572", "Al -1.491 1.492 1.573", "Al -1.492 -1.486 1.613", "Al 1.486 1.492 1.614", "Al 1.475 -1.475 1.606", "Re -0.023 2.96 -0.061", "Re -2.96 0.024 -0.06", "Re 2.99 -0.013 -0.005", "Re 0.014 -2.99 -0.005", "Al -0.05 0.048 -3.112", "Re -0.006 0.006 3.23", "Re -2.96 2.96 -0.06", "Al -2.934 0.049 -3.111", "Al -0.05 2.936 -3.112", "Re 2.99 2.997 -0.005", "Re -2.998 -2.99 -0.004", "Re 2.985 -2.985 -0.002"], "the atom and its nearest at the top, from its first site": ["Re -0.747 0.748 -0.774", "Re -1.512 -1.556 -1.502", "Re 0.02 3.049 -0.042", "Re -3.049 -0.02 -0.04", "Re 1.557 1.512 -1.504", "Al -1.465 1.466 1.637", "Al -0.027 0.026 -3.182", "Re -2.925 2.923 -0.115", "Re 1.432 -1.431 -1.429", "Al -2.896 0.051 -3.115", "Al -0.051 2.898 -3.116", "Al 1.404 1.442 1.571", "Al -1.441 -1.405 1.571", "Al -2.934 2.934 -3.123", "Al 1.441 -1.442 1.579", "Re -1.484 4.53 -1.545", "Re -4.531 1.483 -1.546", "Re -0.009 -3.038 0", "Re 3.038 0.009 0.001", "Re -1.492 1.492 -4.905", "Re 0 0.001 3.361"]}, "notes_on_the_results": {"doubts": ["The search found moments, which the wind's runs have, but the path was relaxed without them."]}, "run_times": ["r²SCAN relaxation of the perfect crystal (3 atoms): 24 s on 8 vCPUs (AMD EPYC).", "r²SCAN relaxations and nudged elastic band in the DFT code (107 atoms): 5,087 s on 16 vCPUs (Intel Xeon 6975P-C).", "r²SCAN single points along a jump, with their models in local orbitals, in the DFT code (107 atoms): 3,070 s on 32 vCPUs (AMD EPYC).", "PBEsol stresses of the perfect crystal, for its volume, in the DFT code (3 atoms): 29 s on 8 vCPUs (AMD EPYC).", "PBEsol single points along a jump, with their models in local orbitals, in the DFT code (107 atoms): 4,081 s on 32 vCPUs (Intel Xeon).", "RPBE stresses of the perfect crystal, for its volume, in the DFT code (3 atoms): 27 s on 8 vCPUs (AMD EPYC).", "RPBE single points along a jump, with their models in local orbitals, in the DFT code (107 atoms): 3,370 s on 32 vCPUs (Intel Xeon).", "r²SCAN residual resistivity in the DFT code, in which at least one calculation stopped for want of memory: 792 s on 16 vCPUs (Intel Xeon).", "r²SCAN residual resistivity in the DFT code (107 atoms): 25 s on one H100."]}